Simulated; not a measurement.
{"property": "segregation of a dopant, solute or vacancy to a planar fault", "host": "Ir", "host_structure": "fcc", "fault": "coherent twin boundary on (1 1 1)", "guest": "Au on a site of Ir", "series": ["Guests on sites of Ir at the coherent twin boundary on (1 1 1) in fcc Ir"], "definition": "A segregation energy is that of the cell with the guest at a site, less that with it at the reference, 8.9 Å from the fault's middle. A negative one means that the fault binds the guest.", "method": "r²SCAN, with plane waves and PAW, in a fixed periodic cell of 192 sites, in which the faults lie 18 Å apart and the guest 9.4 Å from its images. The learned potential PET-MAD, which knows no charge, relaxed 15 starts, with the guest or its neighbours pushed off each site. r²SCAN relaxed every atom, from each ideal site, keeping each start's symmetry. The plane waves faded out smoothly about a cutoff of 570 eV, with Gaussian smearing of 0.2 eV, and energies are taken to zero width. It was relaxed on 4×4×1 k-points, and its energy is on 7×7×2. The DFT code's search for lower electronic states ran on each final structure, on the coarser mesh, and included magnetic ones. PBEsol and RPBE repeated the main sites as single points on r²SCAN's structures, at 330 and 330 eV. The structures were scaled by 0.996 for PBEsol and 1.011 for RPBE, which brings the pure host to that functional's own volume. There is no spin–orbit coupling, and no vibration or temperature. Neighbours are listed out to 3.32 Å, or to 1.22 times the nearest one's distance if that is more.", "known_errors": "No segregation energy has been checked directly. The changes that they imply in an intrinsic fault's energy missed their check against four measured alloys of Cu and Ag, with 5 to 10% of solute: all fell, as measured, but the median error was 75% (8 mJ/m²), and the three of Cu fell too far. Wider or longer cells, or denser k-meshes, moved the energies of ten substitutional solutes in nonmagnetic elemental metals by 0.005 eV (5%) on average, and at most by 0.02. Larger cells weren't tried in compounds. A search with three times the starts and no symmetry changed one of 13 cases drawn at random, none of them an interstitial, by over 0.01 eV. That was Ni in TiN, by 0.06, which can leave its site in several directions. A metal's expansion is an estimate, corrected by the finer mesh's stress and a guessed stiffness, and can differ by 0.05 Å from its relaxed structure's.", "segregation_energy_on_the_site_nearest_the_fault's_middle_eV": {"r2SCAN": -0.116, "PBEsol": -0.105, "RPBE": -0.103}, "agreement": "The methods agree on the sign. They span 0.013, or 12% of their mean size.", "sites": [{"height_ang": 0.0, "segregation_energy_eV": {"r2SCAN": -0.116, "PBEsol": -0.105, "RPBE": -0.103}, "r2SCAN": {"without_the_guest": {"stacking": "hexagonal", "neighbours_ang": "6 Ir at 2.719, 6 Ir at 2.727", "bader_charge_e": -0.02}, "neighbours_ang": "6 Ir at 2.760, 6 Ir at 2.774", "move_off_the_site_ang": 0.0, "bader_charge_e": -0.13, "segregation_on_the_coarser_mesh_eV": -0.108}}, {"height_ang": -2.23, "segregation_energy_eV": {"r2SCAN": -0.001, "PBEsol": 0.003, "RPBE": 0.002}, "r2SCAN": {"without_the_guest": {"stacking": "cubic", "neighbours_ang": "3 Ir at 2.710, 6 Ir at 2.719, 3 Ir at 2.727", "bader_charge_e": 0.01}, "neighbours_ang": "9 Ir at 2.758, 3 Ir at 2.780", "move_off_the_site_ang": 0.01, "bader_charge_e": -0.11, "segregation_on_the_coarser_mesh_eV": -0.015}}, {"height_ang": -4.44, "segregation_energy_eV": {"r2SCAN": 0.059}, "r2SCAN": {"without_the_guest": {"stacking": "cubic", "neighbours_ang": "3 Ir at 2.710, 9 Ir at 2.720", "bader_charge_e": 0.0}, "neighbours_ang": "9 Ir at 2.760, 3 Ir at 2.766", "move_off_the_site_ang": 0.01, "bader_charge_e": -0.12, "segregation_on_the_coarser_mesh_eV": 0.058}}, {"height_ang": -6.66, "segregation_energy_eV": {"r2SCAN": -0.006}, "r2SCAN": {"without_the_guest": {"stacking": "cubic", "neighbours_ang": "12 Ir at 2.720", "bader_charge_e": 0.0}, "neighbours_ang": "6 Ir at 2.759, 6 Ir at 2.770", "move_off_the_site_ang": 0.0, "bader_charge_e": -0.12, "segregation_on_the_coarser_mesh_eV": -0.009}}, {"height_ang": -8.88, "role": "the reference", "stands_at_eV": 0.0, "r2SCAN": {"without_the_guest": {"stacking": "cubic", "neighbours_ang": "12 Ir at 2.719", "bader_charge_e": 0.0}, "neighbours_ang": "6 Ir at 2.759, 6 Ir at 2.769", "move_off_the_site_ang": 0.0, "bader_charge_e": -0.12}}], "change_in_the_fault's_energy_for_each_percent_of_those_sites_mJ_per_m2": {"about": "It's an estimate for dilute guests spread at random, with no segregation. One part sums the energies on the 5 atomic planes of Ir nearest the fault, and is uncertain by about 0.8, from the reference alone. The other is from the fault's own stress, as each per cent changes the lattice by +0.069%, taken as alike along all axes.", "r2SCAN": -0.6, "its_parts": {"from_the_sites": 0.0, "from_the_lattice": -0.6}}, "relaxation_volume_at_the_reference_from_the_cell's_pressure_r2SCAN_ang3": 2.9, "clean_fault_r2SCAN": {"energy_mJ_per_m2": 203, "expansion_along_the_normal_ang": 0.0, "volume_for_each_site_ang3": 14.22}, "perfect_crystal_r2SCAN": {"space_group": "Fm-3m (225)", "unstrained_cell_to_which_the_indices_refer": {"a_ang": 3.845, "b_ang": 3.845, "c_ang": 3.845, "alpha": 90.0, "beta": 90.0, "gamma": 90.0}, "bulk_modulus_at_fixed_shape_and_sites_GPa": 377}, "structures_r2SCAN": {"about": "The atoms are those nearest the guest, in Å from it, with z along the fault's normal.", "cell_ang": [[8.157, -4.709, 0.0], [0.0, 9.419, 0.0], [0.0, 0.0, 35.528]], "at_a_height_of_0.0_ang": ["Au 0.000 0.000 0.000", "Ir 1.376 2.393 0.000", "Ir 2.760 -0.005 0.000", "Ir -1.384 -2.388 0.000", "Ir 1.384 -2.388 0.000", "Ir -2.760 -0.005 0.000", "Ir -1.376 2.393 0.000", "Ir -1.381 0.797 -2.269", "Ir -1.381 0.797 2.269", "Ir 0.000 -1.595 -2.269", "Ir 0.000 -1.595 2.269", "Ir 1.381 0.797 -2.269", "Ir 1.381 0.797 2.269", "Ir -2.710 -1.565 -2.228", "Ir -2.710 -1.565 2.228", "Ir 2.710 -1.565 -2.228", "Ir 2.710 -1.565 2.228", "Ir 0.000 3.130 -2.228", "Ir 0.000 3.130 2.228", "Ir 4.077 2.354 0.000", "Ir 0.000 -4.708 0.000", "Ir -4.077 2.354 0.000", "Ir -1.361 -0.786 -4.447", "Ir -1.361 -0.786 4.447", "Ir 0.000 1.571 -4.447", "Ir 0.000 1.571 4.447", "Ir 1.361 -0.786 -4.447", "Ir 1.361 -0.786 4.447", "Ir -2.721 3.140 -2.237", "Ir -2.721 3.140 2.237"], "at_the_reference": ["Au 0.000 0.000 0.000", "Ir 1.380 2.389 0.000", "Ir 2.759 0.000 0.000", "Ir -1.380 -2.389 0.000", "Ir 1.380 -2.389 0.000", "Ir -2.759 0.000 0.000", "Ir -1.380 2.389 0.000", "Ir 1.382 0.798 -2.262", "Ir -1.382 -0.798 2.262", "Ir 1.382 -0.798 2.262", "Ir 0.000 -1.596 -2.262", "Ir 0.000 1.596 2.262", "Ir -1.382 0.798 -2.262", "Ir 2.711 1.565 2.218", "Ir -2.711 -1.565 -2.218", "Ir 0.000 -3.130 2.218", "Ir 2.711 -1.565 -2.218", "Ir -2.711 1.565 2.218", "Ir 0.000 3.130 -2.218", "Ir 4.078 2.355 0.000", "Ir 0.000 4.709 0.000", "Ir 4.078 -2.355 0.000", "Ir 2.722 -3.140 2.226", "Ir 1.359 -3.927 -2.226", "Ir -1.359 3.927 2.226", "Ir -2.722 3.140 -2.226", "Ir 1.361 0.786 4.453", "Ir -1.361 -0.786 -4.453", "Ir 0.000 -1.571 4.453", "Ir 1.361 -0.786 -4.453"]}, "run_times": ["r²SCAN relaxation of the perfect crystal, in the DFT code (1 atoms): 14 s on 8 vCPUs (AMD EPYC).", "r²SCAN relaxation of a fault, with single points of it and of the perfect crystal, in the DFT code, in which at least one calculation stopped for want of memory (16 atoms): 831 s on 16 vCPUs (AMD EPYC).", "a search of a guest's sites and forms on the learned potential PET-MAD (192 atoms): 67 s on 16 vCPUs (AMD EPYC).", "r²SCAN runs of the wide cell without a guest, in the DFT code (192 atoms): 166 s on 16 vCPUs (Intel Xeon).", "r²SCAN runs of the wide cell without a guest, in the DFT code (192 atoms): 569 s on 32 vCPUs (AMD EPYC).", "r²SCAN relaxation and single point of a guest at one site, in the DFT code, 5 runs (192 atoms): 2,526 to 3,016 s each on 32 vCPUs (AMD EPYC, Intel Xeon).", "PBEsol search for the perfect crystal's volume, in the DFT code (1 atoms): 5 s on 8 vCPUs (AMD EPYC).", "PBEsol single points on r²SCAN's structures, in the DFT code, 3 runs (192 atoms): 761 to 1,497 s each on 16 vCPUs (AMD EPYC).", "RPBE search for the perfect crystal's volume, in the DFT code (1 atoms): 4 s on 8 vCPUs (AMD EPYC).", "RPBE single points on r²SCAN's structures, in the DFT code, 3 runs (192 atoms): 785 to 1,424 s each on 16 vCPUs (AMD EPYC)."]}